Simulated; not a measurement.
{"formula": "Rb4AmO4", "space_group": "C2/m", "property": "electric field gradients and quadrupole couplings", "method": {"name": "r²SCAN", "program": "dft", "known_error": "In our tests on 74 crystals, none a known magnet or with a U, 83 quadrupole couplings lay typically 10% from the measured ones, but small ones can be far off, and in four salts with nearly degenerate d orbitals Fe's Mössbauer splittings were mostly 1.6 to 3 times too large."}, "notes": ["The gradients are for atoms at rest. Vzz is the tensor's principal value of largest size. A coupling is the size of eQVzz/h, for the isotope's tabulated quadrupole moment Q (Stone, IAEA, INDC(NDS)-0833, 2021). A site's number counts its element's sites in the structure's order.", "Spin–orbit coupling is left out, which can move the gradients at and beside Am. In our tests it moved some heavy elements' by next to nothing, and Bi's in Bi₂Se₃ by over half.", "The gradients are those of the magnetic state, whose order, uneven filling of the orbitals or slight distortion can give a site a gradient or an asymmetry that the structure's symmetry forbids. Where it makes a site's atoms differ, the largest is given. An NQR line leaves out the hyperfine field of that order, which would split it.", "The remaining notes are on the crystal's structure and ground state.", "Nearly all the compounds of Am from which the hull is built are copies of like elements' compounds, so a missing competing phase is likelier than usual.", "A partly filled 5f shell has several states in r²SCAN, and a calculation can end in one that is up to 0.1 eV per atom above the lowest, with another gap and another ranking of the magnetic orders. In our tests against measurement, r²SCAN bound trivalent americium too weakly, by about 0.8 eV for each Am atom, and tetravalent by 0.4. So it can make americium divalent where it really isn't.", "r²SCAN can give a metal moments that are too large, or that the real one lacks, and can choose the wrong order."], "caution": "Some of these results are doubtful; see the notes after them.", "values": {"sites": {"Rb1": {"Vzz_1e21_V_per_m2": 10.5, "asymmetry": 0.92, "Vzz_axis": "at 32° to its shortest bond (to O)", "isotope": "87Rb", "quadrupole_coupling_size_MHz": 34.0, "highest_NQR_line_MHz": 19.3}, "Rb2": {"Vzz_1e21_V_per_m2": -9.57, "asymmetry": 0.45, "Vzz_axis": "towards a neighbouring O", "isotope": "87Rb", "quadrupole_coupling_size_MHz": 30.9, "highest_NQR_line_MHz": 16.0}, "Am": {"Vzz_1e21_V_per_m2": null}, "O1": {"Vzz_1e21_V_per_m2": 3.64, "asymmetry": 0.7, "isotope": "17O", "quadrupole_coupling_size_MHz": 2.25, "highest_NQR_line_MHz": 0.626}, "O2": {"Vzz_1e21_V_per_m2": -2.97, "asymmetry": 0.21, "isotope": "17O", "quadrupole_coupling_size_MHz": 1.84, "highest_NQR_line_MHz": 0.547}}}, "structure": {"cell": {"a": 13.116, "b": 3.715, "c": 9.395, "beta": 121.31}, "sites": [["Rb", "4i", 0.206, 0, 0.8166], ["Rb", "4i", 0.3874, 0, 0.6021], ["Am", "2a", 0, 0, 0], ["O", "4i", 0.1633, 0, 0.2437], ["O", "4i", 0.4313, 0, 0.0809]], "relaxed_in": "r²SCAN", "starting_structure": "a guess, made by putting other elements into another crystal's structure, with its cell estimated from like compounds, by learned potentials and a fit to DFT's volumes"}, "ground_state": {"method": "r²SCAN", "program": "dft", "energy_above_hull_meV_per_atom": 7, "magnetic_order": "ferromagnetic", "kind_of_order_is_decided_in_this_method": false}, "notes_on_the_results": {"notes": ["In 10²¹ V/m², Vzz comes out as +54.8 (asymmetry 0.17) at Am. That isn't given as a value, since the f shell may be partly filled, and this calculation can't be relied on for which of its orbitals are filled.", "At O1 and O2, a coarser mesh of k-points may change the gradient by up to a quarter, or by 0.04 × 10²¹ V/m² where it is small.", "Where the asymmetry is near 1, Vzz's sign and axis say little.", "The remaining notes are on the crystal's structure and ground state.", "The crystal lies 7 meV per atom above another structure of this formula, one built by analogy with a form of Rb₄PuO₄, in space group C2/m too but 35% larger in volume.", "The ground state's moments on americium are the spins alone, without the orbital moments that spin–orbit coupling brings. The real moments on americium, and their order, may be quite different, or they may vanish.", "The magnetic order is undecided, since the lowest states are too close to rank with confidence.", "r²SCAN puts the filled 5f levels of americium too high and the empty ones too low, which can close a gap, and then makes its magnetic order unreliable. Such salts are usually insulators, so the real crystal may well have a gap."]}, "run_times": {"this_property": ["r²SCAN single point with electric field gradients, 2 runs (9 atoms, spin-polarised): 28 s (960 k-points) and 91 s (2,304 k-points) on 16 vCPUs."]}}